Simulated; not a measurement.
{"series": "A film of a polar (Pca2₁) fluorite-type crystal (001), 8 cation planes thick, at the polar bulk's lattice, between Si-ended CoSi₂(001) electrodes", "what_changes": "the film", "about": "These values are gathered from the members' own records, and the series may have further members that aren't given here. A pair of members is compared in the methods that have both. The methods disagree on it if two put it in opposite orders, each by more than any stated margin, and it's otherwise too close to tell if one is within that margin. Signs are counted likewise. A percentage is null where the mean size is within the margin. Agreement between methods doesn't show that they're right.", "quantities": [{"quantity": "the electron barrier with the polarisation pointing away from the electrode, where HSE06 was also run in the whole stack, in eV", "methods_and_checks": ["Each is a shorted, periodic stack at 0 K, relaxed in r²SCAN+rVV10 in VASP from one domain, with interfaces that the learned potential PET-MAD proposed. The other methods are single points on that structure. The electrodes are strained onto the film, by amounts and in cells that can differ between members. An alloy is one ordered arrangement. A stack with an electrode of pure Fe, Co or Ni has collinear spin, and any other has no spin, even if it's magnetic. A barrier is the distance from the Fermi level to the film's band edge, extrapolated to its outermost cations along the straight line of the electrostatic potential at its middle's atoms, whose slope is the field. In a polar (001) fluorite that line is fitted with a tail from each face, which falls to 31% a plane, so its field is the one that the middle would have without the faces' distortions. The values with HSE06's edges are r²SCAN+rVV10's, moved by HSE06's shift of the edge in the film's bulk, so for one bulk their changes are r²SCAN+rVV10's own. These ideal interfaces miss our marks against measured ones, which are rough, oxidised and full of defects. Our 52 barriers with HSE06's edges are a mean of 0.6 eV (28%) off, counting three that we couldn't calculate as wholly wrong, and their changes between electrodes 0.47 eV (94%), with 71% of signs right. In GaN the Fermi level always came out too near the valence band, by up to 1.2 eV. In our own tests, HSE06 in the whole stack differed from its edges alone by a mean of 0.15 eV, and by up to 0.7 (25%). An electrode twice as thick moved two stacks' barriers by up to 0.07 eV (3%), and Quantum ESPRESSO matched VASP's PBEsol barriers to a mean of 0.01 eV (under 1%). Faces of nearly the same energy can have very different barriers, and the search can miss a lower one. Between HfO₂, Hf₀.₅Zr₀.₅O₂ and ZrO₂ on one electrode, beyond the usual shift between those films, 30% of the barriers differed by over 0.25 eV (14% of their mean), and the worst by 2.5 eV, which can reverse the change on switching. So such a difference may come from the face that was found, and not from the film or electrode."], "members": [{"member": "HfO₂", "note": "Its cell has 26 Å², with an electrode strained by up to 6%.", "HSE06's edges on r²SCAN+rVV10's line-up": 2.27, "HSE06 in the whole stack": 2.27}, {"member": "Hf₀.₅Zr₀.₅O₂", "note": "Its cell has 26 Å², with an electrode strained by up to 5%.", "HSE06's edges on r²SCAN+rVV10's line-up": 1.97, "HSE06 in the whole stack": 1.96}, {"member": "ZrO₂", "note": "Its cell has 27 Å², with an electrode strained by up to 5%.", "HSE06's edges on r²SCAN+rVV10's line-up": 1.77, "HSE06 in the whole stack": 1.74}], "agreement": {"margin": 0.05, "HSE06 in the whole stack against HSE06's edges on r²SCAN+rVV10's line-up": {"on_each_member's_sign": {"agree": 3, "disagree": 0}, "on_each_pair's_order": {"agree": 3, "disagree": 0}, "mean_difference": -0.0133, "mean_absolute_difference_as_percent_of_the_mean_size": 0.7, "mean_absolute_difference_in_changes_between_members_as_percent_of_their_mean_size": 6.0}}}, {"quantity": "the electron barrier with the polarisation pointing towards the electrode, where HSE06 was also run in the whole stack, in eV", "methods_and_checks": ["Each is a shorted, periodic stack at 0 K, relaxed in r²SCAN+rVV10 in VASP from one domain, with interfaces that the learned potential PET-MAD proposed. The other methods are single points on that structure. The electrodes are strained onto the film, by amounts and in cells that can differ between members. An alloy is one ordered arrangement. A stack with an electrode of pure Fe, Co or Ni has collinear spin, and any other has no spin, even if it's magnetic. A barrier is the distance from the Fermi level to the film's band edge, extrapolated to its outermost cations along the straight line of the electrostatic potential at its middle's atoms, whose slope is the field. In a polar (001) fluorite that line is fitted with a tail from each face, which falls to 31% a plane, so its field is the one that the middle would have without the faces' distortions. The values with HSE06's edges are r²SCAN+rVV10's, moved by HSE06's shift of the edge in the film's bulk, so for one bulk their changes are r²SCAN+rVV10's own. These ideal interfaces miss our marks against measured ones, which are rough, oxidised and full of defects. Our 52 barriers with HSE06's edges are a mean of 0.6 eV (28%) off, counting three that we couldn't calculate as wholly wrong, and their changes between electrodes 0.47 eV (94%), with 71% of signs right. In GaN the Fermi level always came out too near the valence band, by up to 1.2 eV. In our own tests, HSE06 in the whole stack differed from its edges alone by a mean of 0.15 eV, and by up to 0.7 (25%). An electrode twice as thick moved two stacks' barriers by up to 0.07 eV (3%), and Quantum ESPRESSO matched VASP's PBEsol barriers to a mean of 0.01 eV (under 1%). Faces of nearly the same energy can have very different barriers, and the search can miss a lower one. Between HfO₂, Hf₀.₅Zr₀.₅O₂ and ZrO₂ on one electrode, beyond the usual shift between those films, 30% of the barriers differed by over 0.25 eV (14% of their mean), and the worst by 2.5 eV, which can reverse the change on switching. So such a difference may come from the face that was found, and not from the film or electrode."], "members": [{"member": "HfO₂", "note": "Its cell has 26 Å², with an electrode strained by up to 6%.", "HSE06's edges on r²SCAN+rVV10's line-up": 2.25, "HSE06 in the whole stack": 2.25}, {"member": "Hf₀.₅Zr₀.₅O₂", "note": "Its cell has 26 Å², with an electrode strained by up to 5%.", "HSE06's edges on r²SCAN+rVV10's line-up": 1.93, "HSE06 in the whole stack": 1.92}, {"member": "ZrO₂", "note": "Its cell has 27 Å², with an electrode strained by up to 5%.", "HSE06's edges on r²SCAN+rVV10's line-up": 1.82, "HSE06 in the whole stack": 1.82}], "agreement": {"margin": 0.05, "HSE06 in the whole stack against HSE06's edges on r²SCAN+rVV10's line-up": {"on_each_member's_sign": {"agree": 3, "disagree": 0}, "on_each_pair's_order": {"agree": 3, "disagree": 0}, "mean_difference": -0.00333, "mean_absolute_difference_as_percent_of_the_mean_size": 0.2, "mean_absolute_difference_in_changes_between_members_as_percent_of_their_mean_size": 2.3}}}, {"quantity": "the electron barrier at the top electrode, with the polarisation pointing towards it, with HSE06's band edges, in eV", "methods_and_checks": ["Each is a shorted, periodic stack at 0 K, relaxed in r²SCAN+rVV10 in VASP from one domain, with interfaces that the learned potential PET-MAD proposed. The other methods are single points on that structure. The electrodes are strained onto the film, by amounts and in cells that can differ between members. An alloy is one ordered arrangement. A stack with an electrode of pure Fe, Co or Ni has collinear spin, and any other has no spin, even if it's magnetic. A barrier is the distance from the Fermi level to the film's band edge, extrapolated to its outermost cations along the straight line of the electrostatic potential at its middle's atoms, whose slope is the field. In a polar (001) fluorite that line is fitted with a tail from each face, which falls to 31% a plane, so its field is the one that the middle would have without the faces' distortions. The values with HSE06's edges are r²SCAN+rVV10's, moved by HSE06's shift of the edge in the film's bulk, so for one bulk their changes are r²SCAN+rVV10's own. These ideal interfaces miss our marks against measured ones, which are rough, oxidised and full of defects. Our 52 barriers with HSE06's edges are a mean of 0.6 eV (28%) off, counting three that we couldn't calculate as wholly wrong, and their changes between electrodes 0.47 eV (94%), with 71% of signs right. In GaN the Fermi level always came out too near the valence band, by up to 1.2 eV. In our own tests, HSE06 in the whole stack differed from its edges alone by a mean of 0.15 eV, and by up to 0.7 (25%). An electrode twice as thick moved two stacks' barriers by up to 0.07 eV (3%), and Quantum ESPRESSO matched VASP's PBEsol barriers to a mean of 0.01 eV (under 1%). Faces of nearly the same energy can have very different barriers, and the search can miss a lower one. Between HfO₂, Hf₀.₅Zr₀.₅O₂ and ZrO₂ on one electrode, beyond the usual shift between those films, 30% of the barriers differed by over 0.25 eV (14% of their mean), and the worst by 2.5 eV, which can reverse the change on switching. So such a difference may come from the face that was found, and not from the film or electrode."], "members": [{"member": "HfO₂", "note": "Its cell has 26 Å², with an electrode strained by up to 6%.", "HSE06's edges on r²SCAN+rVV10's line-up": 2.25}, {"member": "Hf₀.₅Zr₀.₅O₂", "note": "Its cell has 26 Å², with an electrode strained by up to 5%.", "HSE06's edges on r²SCAN+rVV10's line-up": 1.93}, {"member": "ZrO₂", "note": "Its cell has 27 Å², with an electrode strained by up to 5%.", "HSE06's edges on r²SCAN+rVV10's line-up": 1.82}]}, {"quantity": "the electron barrier at the top electrode, with the polarisation pointing towards it, in eV", "methods_and_checks": ["Each is a shorted, periodic stack at 0 K, relaxed in r²SCAN+rVV10 in VASP from one domain, with interfaces that the learned potential PET-MAD proposed. The other methods are single points on that structure. The electrodes are strained onto the film, by amounts and in cells that can differ between members. An alloy is one ordered arrangement. A stack with an electrode of pure Fe, Co or Ni has collinear spin, and any other has no spin, even if it's magnetic. A barrier is the distance from the Fermi level to the film's band edge, extrapolated to its outermost cations along the straight line of the electrostatic potential at its middle's atoms, whose slope is the field. In a polar (001) fluorite that line is fitted with a tail from each face, which falls to 31% a plane, so its field is the one that the middle would have without the faces' distortions. These ideal interfaces miss our marks against measured ones, which are rough, oxidised and full of defects. Our 52 barriers with HSE06's edges are a mean of 0.6 eV (28%) off, counting three that we couldn't calculate as wholly wrong, and their changes between electrodes 0.47 eV (94%), with 71% of signs right. In GaN the Fermi level always came out too near the valence band, by up to 1.2 eV. In our own tests, HSE06 in the whole stack differed from its edges alone by a mean of 0.15 eV, and by up to 0.7 (25%). An electrode twice as thick moved two stacks' barriers by up to 0.07 eV (3%), and Quantum ESPRESSO matched VASP's PBEsol barriers to a mean of 0.01 eV (under 1%). Faces of nearly the same energy can have very different barriers, and the search can miss a lower one. Between HfO₂, Hf₀.₅Zr₀.₅O₂ and ZrO₂ on one electrode, beyond the usual shift between those films, 30% of the barriers differed by over 0.25 eV (14% of their mean), and the worst by 2.5 eV, which can reverse the change on switching. So such a difference may come from the face that was found, and not from the film or electrode."], "members": [{"member": "HfO₂", "note": "Its cell has 26 Å², with an electrode strained by up to 6%.", "r²SCAN+rVV10": 1.82, "PBEsol": 1.57, "LDA": 1.48, "RPBE": 1.7, "TASK": 2.34}, {"member": "Hf₀.₅Zr₀.₅O₂", "note": "Its cell has 26 Å², with an electrode strained by up to 5%.", "r²SCAN+rVV10": 1.51, "PBEsol": 1.28, "LDA": 1.21, "RPBE": 1.35, "TASK": 1.88}, {"member": "ZrO₂", "note": "Its cell has 27 Å², with an electrode strained by up to 5%.", "r²SCAN+rVV10": 1.42, "PBEsol": 1.19, "LDA": 1.14, "RPBE": 1.26, "TASK": 1.76}], "agreement": {"margin": 0.05, "all methods": {"on_each_member's_sign": {"agree": 3, "disagree": 0}, "on_each_pair's_order": {"agree": 3, "disagree": 0}}, "PBEsol against r²SCAN+rVV10": {"on_each_member's_sign": {"agree": 3, "disagree": 0}, "on_each_pair's_order": {"agree": 3, "disagree": 0}, "mean_difference": -0.237, "mean_absolute_difference_as_percent_of_the_mean_size": 14.9, "mean_absolute_difference_in_changes_between_members_as_percent_of_their_mean_size": 5.0}, "LDA against r²SCAN+rVV10": {"on_each_member's_sign": {"agree": 3, "disagree": 0}, "on_each_pair's_order": {"agree": 3, "disagree": 0}, "mean_difference": -0.307, "mean_absolute_difference_as_percent_of_the_mean_size": 19.4, "mean_absolute_difference_in_changes_between_members_as_percent_of_their_mean_size": 15.0}, "RPBE against r²SCAN+rVV10": {"on_each_member's_sign": {"agree": 3, "disagree": 0}, "on_each_pair's_order": {"agree": 3, "disagree": 0}, "mean_difference": -0.147, "mean_absolute_difference_as_percent_of_the_mean_size": 9.3, "mean_absolute_difference_in_changes_between_members_as_percent_of_their_mean_size": 10.0}, "TASK against r²SCAN+rVV10": {"on_each_member's_sign": {"agree": 3, "disagree": 0}, "on_each_pair's_order": {"agree": 3, "disagree": 0}, "mean_difference": 0.41, "mean_absolute_difference_as_percent_of_the_mean_size": 25.9, "mean_absolute_difference_in_changes_between_members_as_percent_of_their_mean_size": 45.0}}}, {"quantity": "the electron barrier at the top electrode, with the polarisation pointing away from it, with HSE06's band edges, in eV", "methods_and_checks": ["Each is a shorted, periodic stack at 0 K, relaxed in r²SCAN+rVV10 in VASP from one domain, with interfaces that the learned potential PET-MAD proposed. The other methods are single points on that structure. The electrodes are strained onto the film, by amounts and in cells that can differ between members. An alloy is one ordered arrangement. A stack with an electrode of pure Fe, Co or Ni has collinear spin, and any other has no spin, even if it's magnetic. A barrier is the distance from the Fermi level to the film's band edge, extrapolated to its outermost cations along the straight line of the electrostatic potential at its middle's atoms, whose slope is the field. In a polar (001) fluorite that line is fitted with a tail from each face, which falls to 31% a plane, so its field is the one that the middle would have without the faces' distortions. The values with HSE06's edges are r²SCAN+rVV10's, moved by HSE06's shift of the edge in the film's bulk, so for one bulk their changes are r²SCAN+rVV10's own. These ideal interfaces miss our marks against measured ones, which are rough, oxidised and full of defects. Our 52 barriers with HSE06's edges are a mean of 0.6 eV (28%) off, counting three that we couldn't calculate as wholly wrong, and their changes between electrodes 0.47 eV (94%), with 71% of signs right. In GaN the Fermi level always came out too near the valence band, by up to 1.2 eV. In our own tests, HSE06 in the whole stack differed from its edges alone by a mean of 0.15 eV, and by up to 0.7 (25%). An electrode twice as thick moved two stacks' barriers by up to 0.07 eV (3%), and Quantum ESPRESSO matched VASP's PBEsol barriers to a mean of 0.01 eV (under 1%). Faces of nearly the same energy can have very different barriers, and the search can miss a lower one. Between HfO₂, Hf₀.₅Zr₀.₅O₂ and ZrO₂ on one electrode, beyond the usual shift between those films, 30% of the barriers differed by over 0.25 eV (14% of their mean), and the worst by 2.5 eV, which can reverse the change on switching. So such a difference may come from the face that was found, and not from the film or electrode."], "members": [{"member": "HfO₂", "note": "Its cell has 26 Å², with an electrode strained by up to 6%.", "HSE06's edges on r²SCAN+rVV10's line-up": 2.27}, {"member": "Hf₀.₅Zr₀.₅O₂", "note": "Its cell has 26 Å², with an electrode strained by up to 5%.", "HSE06's edges on r²SCAN+rVV10's line-up": 1.97}, {"member": "ZrO₂", "note": "Its cell has 27 Å², with an electrode strained by up to 5%.", "HSE06's edges on r²SCAN+rVV10's line-up": 1.77}]}, {"quantity": "the electron barrier at the top electrode, with the polarisation pointing away from it, in eV", "methods_and_checks": ["Each is a shorted, periodic stack at 0 K, relaxed in r²SCAN+rVV10 in VASP from one domain, with interfaces that the learned potential PET-MAD proposed. The other methods are single points on that structure. The electrodes are strained onto the film, by amounts and in cells that can differ between members. An alloy is one ordered arrangement. A stack with an electrode of pure Fe, Co or Ni has collinear spin, and any other has no spin, even if it's magnetic. A barrier is the distance from the Fermi level to the film's band edge, extrapolated to its outermost cations along the straight line of the electrostatic potential at its middle's atoms, whose slope is the field. In a polar (001) fluorite that line is fitted with a tail from each face, which falls to 31% a plane, so its field is the one that the middle would have without the faces' distortions. These ideal interfaces miss our marks against measured ones, which are rough, oxidised and full of defects. Our 52 barriers with HSE06's edges are a mean of 0.6 eV (28%) off, counting three that we couldn't calculate as wholly wrong, and their changes between electrodes 0.47 eV (94%), with 71% of signs right. In GaN the Fermi level always came out too near the valence band, by up to 1.2 eV. In our own tests, HSE06 in the whole stack differed from its edges alone by a mean of 0.15 eV, and by up to 0.7 (25%). An electrode twice as thick moved two stacks' barriers by up to 0.07 eV (3%), and Quantum ESPRESSO matched VASP's PBEsol barriers to a mean of 0.01 eV (under 1%). Faces of nearly the same energy can have very different barriers, and the search can miss a lower one. Between HfO₂, Hf₀.₅Zr₀.₅O₂ and ZrO₂ on one electrode, beyond the usual shift between those films, 30% of the barriers differed by over 0.25 eV (14% of their mean), and the worst by 2.5 eV, which can reverse the change on switching. So such a difference may come from the face that was found, and not from the film or electrode."], "members": [{"member": "HfO₂", "note": "Its cell has 26 Å², with an electrode strained by up to 6%.", "r²SCAN+rVV10": 1.85, "PBEsol": 1.58, "LDA": 1.47, "RPBE": 1.72, "TASK": 2.34}, {"member": "Hf₀.₅Zr₀.₅O₂", "note": "Its cell has 26 Å², with an electrode strained by up to 5%.", "r²SCAN+rVV10": 1.55, "PBEsol": 1.3, "LDA": 1.22, "RPBE": 1.37, "TASK": 1.88}, {"member": "ZrO₂", "note": "Its cell has 27 Å², with an electrode strained by up to 5%.", "r²SCAN+rVV10": 1.36, "PBEsol": 1.12, "LDA": 1.06, "RPBE": 1.19, "TASK": 1.66}], "agreement": {"margin": 0.05, "all methods": {"on_each_member's_sign": {"agree": 3, "disagree": 0}, "on_each_pair's_order": {"agree": 3, "disagree": 0}}, "PBEsol against r²SCAN+rVV10": {"on_each_member's_sign": {"agree": 3, "disagree": 0}, "on_each_pair's_order": {"agree": 3, "disagree": 0}, "mean_difference": -0.253, "mean_absolute_difference_as_percent_of_the_mean_size": 16.0, "mean_absolute_difference_in_changes_between_members_as_percent_of_their_mean_size": 6.1}, "LDA against r²SCAN+rVV10": {"on_each_member's_sign": {"agree": 3, "disagree": 0}, "on_each_pair's_order": {"agree": 3, "disagree": 0}, "mean_difference": -0.337, "mean_absolute_difference_as_percent_of_the_mean_size": 21.2, "mean_absolute_difference_in_changes_between_members_as_percent_of_their_mean_size": 16.3}, "RPBE against r²SCAN+rVV10": {"on_each_member's_sign": {"agree": 3, "disagree": 0}, "on_each_pair's_order": {"agree": 3, "disagree": 0}, "mean_difference": -0.16, "mean_absolute_difference_as_percent_of_the_mean_size": 10.1, "mean_absolute_difference_in_changes_between_members_as_percent_of_their_mean_size": 10.2}, "TASK against r²SCAN+rVV10": {"on_each_member's_sign": {"agree": 3, "disagree": 0}, "on_each_pair's_order": {"agree": 3, "disagree": 0}, "mean_difference": 0.373, "mean_absolute_difference_as_percent_of_the_mean_size": 23.5, "mean_absolute_difference_in_changes_between_members_as_percent_of_their_mean_size": 38.8}}}, {"quantity": "the upward polarisation in the film's middle, as a share of the bulk's at the same strain, after relaxing from the upward state", "methods_and_checks": ["Each is a shorted, periodic stack at 0 K, relaxed in r²SCAN+rVV10 in VASP from one domain, with interfaces that the learned potential PET-MAD proposed. The other methods are single points on that structure. The electrodes are strained onto the film, by amounts and in cells that can differ between members. An alloy is one ordered arrangement. A stack with an electrode of pure Fe, Co or Ni has collinear spin, and any other has no spin, even if it's magnetic. The barriers' changes on switching also miss our mark. Eight are a mean of 0.7 eV (130%) from measured ones, which is worse than guessing no change. SrRuO₃'s screening length on BaTiO₃ is 2.1 and 3.4 times two measured ones. An electrode twice as thick moved two stacks' changes by 0.05 eV (14 and 10%). Faces of nearly the same energy can have very different barriers, and the search can miss a lower one. Between HfO₂, Hf₀.₅Zr₀.₅O₂ and ZrO₂ on one electrode, beyond the usual shift between those films, 30% of the barriers differed by over 0.25 eV (14% of their mean), and the worst by 2.5 eV, which can reverse the change on switching. So such a difference may come from the face that was found, and not from the film or electrode."], "members": [{"member": "HfO₂", "note": "Its cell has 26 Å², with an electrode strained by up to 6%.", "r²SCAN+rVV10": 1.0}, {"member": "Hf₀.₅Zr₀.₅O₂", "note": "Its cell has 26 Å², with an electrode strained by up to 5%.", "r²SCAN+rVV10": 1.01}, {"member": "ZrO₂", "note": "Its cell has 27 Å², with an electrode strained by up to 5%.", "r²SCAN+rVV10": 1.02}]}, {"quantity": "the top electrode's electron barrier with the polarisation pointing away from it, less that with it pointing towards it, in eV", "methods_and_checks": ["Each is a shorted, periodic stack at 0 K, relaxed in r²SCAN+rVV10 in VASP from one domain, with interfaces that the learned potential PET-MAD proposed. The other methods are single points on that structure. The electrodes are strained onto the film, by amounts and in cells that can differ between members. An alloy is one ordered arrangement. A stack with an electrode of pure Fe, Co or Ni has collinear spin, and any other has no spin, even if it's magnetic. A barrier is the distance from the Fermi level to the film's band edge, extrapolated to its outermost cations along the straight line of the electrostatic potential at its middle's atoms, whose slope is the field. In a polar (001) fluorite that line is fitted with a tail from each face, which falls to 31% a plane, so its field is the one that the middle would have without the faces' distortions. A cubic electrode on a perovskite starts from one registry in both polarities, and otherwise each polarity has its own lowest interfaces. A change in their bonding can outweigh the imperfect screening, and reverse the sign. The barriers' changes on switching also miss our mark. Eight are a mean of 0.7 eV (130%) from measured ones, which is worse than guessing no change. SrRuO₃'s screening length on BaTiO₃ is 2.1 and 3.4 times two measured ones. An electrode twice as thick moved two stacks' changes by 0.05 eV (14 and 10%). Faces of nearly the same energy can have very different barriers, and the search can miss a lower one. Between HfO₂, Hf₀.₅Zr₀.₅O₂ and ZrO₂ on one electrode, beyond the usual shift between those films, 30% of the barriers differed by over 0.25 eV (14% of their mean), and the worst by 2.5 eV, which can reverse the change on switching. So such a difference may come from the face that was found, and not from the film or electrode."], "members": [{"member": "HfO₂", "note": "Its cell has 26 Å², with an electrode strained by up to 6%.", "r²SCAN+rVV10": 0.03, "PBEsol": 0.01, "LDA": -0.01, "RPBE": 0.02, "TASK": 0.0}, {"member": "Hf₀.₅Zr₀.₅O₂", "note": "Its cell has 26 Å², with an electrode strained by up to 5%.", "r²SCAN+rVV10": 0.04, "PBEsol": 0.02, "LDA": 0.0, "RPBE": 0.02, "TASK": 0.0}, {"member": "ZrO₂", "note": "Its cell has 27 Å², with an electrode strained by up to 5%.", "r²SCAN+rVV10": -0.06, "PBEsol": -0.07, "LDA": -0.08, "RPBE": -0.07, "TASK": -0.1}], "agreement": {"margin": 0.05, "all methods": {"on_each_member's_sign": {"agree": 1, "disagree": 0, "too_close_to_tell": 2}, "on_each_pair's_order": {"agree": 2, "disagree": 0, "too_close_to_tell": 1}}, "PBEsol against r²SCAN+rVV10": {"on_each_member's_sign": {"agree": 1, "disagree": 0, "too_close_to_tell": 2}, "on_each_pair's_order": {"agree": 2, "disagree": 0, "too_close_to_tell": 1}, "mean_difference": -0.0167, "mean_absolute_difference_as_percent_of_the_mean_size": null, "mean_absolute_difference_in_changes_between_members_as_percent_of_their_mean_size": 10.0}, "LDA against r²SCAN+rVV10": {"on_each_member's_sign": {"agree": 1, "disagree": 0, "too_close_to_tell": 2}, "on_each_pair's_order": {"agree": 2, "disagree": 0, "too_close_to_tell": 1}, "mean_difference": -0.0333, "mean_absolute_difference_as_percent_of_the_mean_size": null, "mean_absolute_difference_in_changes_between_members_as_percent_of_their_mean_size": 20.0}, "RPBE against r²SCAN+rVV10": {"on_each_member's_sign": {"agree": 1, "disagree": 0, "too_close_to_tell": 2}, "on_each_pair's_order": {"agree": 2, "disagree": 0, "too_close_to_tell": 1}, "mean_difference": -0.0133, "mean_absolute_difference_as_percent_of_the_mean_size": null, "mean_absolute_difference_in_changes_between_members_as_percent_of_their_mean_size": 10.0}, "TASK against r²SCAN+rVV10": {"on_each_member's_sign": {"agree": 1, "disagree": 0, "too_close_to_tell": 2}, "on_each_pair's_order": {"agree": 2, "disagree": 0, "too_close_to_tell": 1}, "mean_difference": -0.0367, "mean_absolute_difference_as_percent_of_the_mean_size": null, "mean_absolute_difference_in_changes_between_members_as_percent_of_their_mean_size": 10.0}}}, {"quantity": "the top electrode's effective screening length, in Å", "methods_and_checks": ["Each is a shorted, periodic stack at 0 K, relaxed in r²SCAN+rVV10 in VASP from one domain, with interfaces that the learned potential PET-MAD proposed. The other methods are single points on that structure. The electrodes are strained onto the film, by amounts and in cells that can differ between members. An alloy is one ordered arrangement. A stack with an electrode of pure Fe, Co or Ni has collinear spin, and any other has no spin, even if it's magnetic. A barrier is the distance from the Fermi level to the film's band edge, extrapolated to its outermost cations along the straight line of the electrostatic potential at its middle's atoms, whose slope is the field. In a polar (001) fluorite that line is fitted with a tail from each face, which falls to 31% a plane, so its field is the one that the middle would have without the faces' distortions. The effective screening length is ε₀ times the barrier's change on switching, over the displacement field's. A cubic electrode on a perovskite starts from one registry in both polarities, and otherwise each polarity has its own lowest interfaces. A change in their bonding can outweigh the imperfect screening, and reverse the sign. The barriers' changes on switching also miss our mark. Eight are a mean of 0.7 eV (130%) from measured ones, which is worse than guessing no change. SrRuO₃'s screening length on BaTiO₃ is 2.1 and 3.4 times two measured ones. An electrode twice as thick moved two stacks' changes by 0.05 eV (14 and 10%). Faces of nearly the same energy can have very different barriers, and the search can miss a lower one. Between HfO₂, Hf₀.₅Zr₀.₅O₂ and ZrO₂ on one electrode, beyond the usual shift between those films, 30% of the barriers differed by over 0.25 eV (14% of their mean), and the worst by 2.5 eV, which can reverse the change on switching. So such a difference may come from the face that was found, and not from the film or electrode."], "members": [{"member": "HfO₂", "note": "Its cell has 26 Å², with an electrode strained by up to 6%.", "r²SCAN+rVV10": 0.002}, {"member": "Hf₀.₅Zr₀.₅O₂", "note": "Its cell has 26 Å², with an electrode strained by up to 5%.", "r²SCAN+rVV10": 0.003}, {"member": "ZrO₂", "note": "Its cell has 27 Å², with an electrode strained by up to 5%.", "r²SCAN+rVV10": -0.005}]}, {"quantity": "the field along the polarisation, in MV/cm", "methods_and_checks": ["Each is a shorted, periodic stack at 0 K, relaxed in r²SCAN+rVV10 in VASP from one domain, with interfaces that the learned potential PET-MAD proposed. The other methods are single points on that structure. The electrodes are strained onto the film, by amounts and in cells that can differ between members. An alloy is one ordered arrangement. A stack with an electrode of pure Fe, Co or Ni has collinear spin, and any other has no spin, even if it's magnetic. A barrier is the distance from the Fermi level to the film's band edge, extrapolated to its outermost cations along the straight line of the electrostatic potential at its middle's atoms, whose slope is the field. In a polar (001) fluorite that line is fitted with a tail from each face, which falls to 31% a plane, so its field is the one that the middle would have without the faces' distortions. A cubic electrode on a perovskite starts from one registry in both polarities, and otherwise each polarity has its own lowest interfaces. A change in their bonding can outweigh the imperfect screening, and reverse the sign. The barriers' changes on switching also miss our mark. Eight are a mean of 0.7 eV (130%) from measured ones, which is worse than guessing no change. SrRuO₃'s screening length on BaTiO₃ is 2.1 and 3.4 times two measured ones. An electrode twice as thick moved two stacks' changes by 0.05 eV (14 and 10%). Faces of nearly the same energy can have very different barriers, and the search can miss a lower one. Between HfO₂, Hf₀.₅Zr₀.₅O₂ and ZrO₂ on one electrode, beyond the usual shift between those films, 30% of the barriers differed by over 0.25 eV (14% of their mean), and the worst by 2.5 eV, which can reverse the change on switching. So such a difference may come from the face that was found, and not from the film or electrode."], "members": [{"member": "HfO₂", "note": "Its cell has 26 Å², with an electrode strained by up to 6%.", "r²SCAN+rVV10": -0.15, "PBEsol": -0.04, "LDA": 0.05, "RPBE": -0.13, "TASK": 0.01}, {"member": "Hf₀.₅Zr₀.₅O₂", "note": "Its cell has 26 Å², with an electrode strained by up to 5%.", "r²SCAN+rVV10": -0.22, "PBEsol": -0.09, "LDA": -0.02, "RPBE": -0.12, "TASK": -0.02}, {"member": "ZrO₂", "note": "Its cell has 27 Å², with an electrode strained by up to 5%.", "r²SCAN+rVV10": 0.32, "PBEsol": 0.41, "LDA": 0.44, "RPBE": 0.42, "TASK": 0.56}], "agreement": {"margin": 0.3, "all methods": {"on_each_member's_sign": {"agree": 1, "disagree": 0, "too_close_to_tell": 2}, "on_each_pair's_order": {"agree": 2, "disagree": 0, "too_close_to_tell": 1}}, "PBEsol against r²SCAN+rVV10": {"on_each_member's_sign": {"agree": 1, "disagree": 0, "too_close_to_tell": 2}, "on_each_pair's_order": {"agree": 2, "disagree": 0, "too_close_to_tell": 1}, "mean_difference": 0.11, "mean_absolute_difference_as_percent_of_the_mean_size": null, "mean_absolute_difference_in_changes_between_members_as_percent_of_their_mean_size": 7.4}, "LDA against r²SCAN+rVV10": {"on_each_member's_sign": {"agree": 1, "disagree": 0, "too_close_to_tell": 2}, "on_each_pair's_order": {"agree": 2, "disagree": 0, "too_close_to_tell": 1}, "mean_difference": 0.173, "mean_absolute_difference_as_percent_of_the_mean_size": null, "mean_absolute_difference_in_changes_between_members_as_percent_of_their_mean_size": 14.8}, "RPBE against r²SCAN+rVV10": {"on_each_member's_sign": {"agree": 1, "disagree": 0, "too_close_to_tell": 2}, "on_each_pair's_order": {"agree": 2, "disagree": 0, "too_close_to_tell": 1}, "mean_difference": 0.0733, "mean_absolute_difference_as_percent_of_the_mean_size": null, "mean_absolute_difference_in_changes_between_members_as_percent_of_their_mean_size": 14.8}, "TASK against r²SCAN+rVV10": {"on_each_member's_sign": {"agree": 1, "disagree": 0, "too_close_to_tell": 2}, "on_each_pair's_order": {"agree": 2, "disagree": 0, "too_close_to_tell": 1}, "mean_difference": 0.2, "mean_absolute_difference_as_percent_of_the_mean_size": null, "mean_absolute_difference_in_changes_between_members_as_percent_of_their_mean_size": 14.8}}}]}